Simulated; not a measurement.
{"film": "amorphous In₂O₃", "defect": "one added H", "method": "Plane-wave PAW DFT in VASP 6.6.1, with the potentials In_d, Ga_d_GW, Zn, O and H, at 450 eV, in a periodic amorphous cell of about 72 metal atoms, made self-consistent at the one k-point (¼, ¼, ¼). Each run begins with a rough one in PBEsol, which in a charged cell gives a BRMIX warning, as it starts from neutral atoms. Every run is a single point at a structure that r²SCAN relaxed in our DFT code, in a cell that a learned potential had quenched. A defect's structure is a minimum from a search about one site. It needn't be the lowest there, nor its charge the stable one. The cell has one defect for about 100 O, and a uniform background cancels any charge. Its O are matched to the perfect film's by the least movement, which also names any vacant site, and a distance from the defect is from the nearest of that site and its H. r²SCAN and LAK are meta-GGAs, and HSE06 is a screened hybrid. A shift is a core electron's binding energy, as XPS sees it, less its element's mean in the perfect cell. An initial-state shift has no hole, and is that of the depth of r²SCAN's 1s level, for the metals too. A shift with the hole comes from the cost in total energy of taking an electron from one atom's O 1s, In 3d, Ga 2p or Zn 2p shell and out of the cell, while the valence electrons relax, without spin, and the atoms and the other core electrons are held. That cost less the 1s level's depth is set against its mean over eight O, or two atoms of that metal, drawn at random from the perfect cell, and the difference is added to the initial-state shift. A defect's cell is aligned with the perfect one on the levels of the half of the atoms that lie furthest from the defect. The atoms described are any hydroxyl's O, the nearest metal to any H on metal and, where electrons are trapped, the nearby metal or pair of metals whose spheres gain most s electrons in r²SCAN. Beside an H, those must also match the metals that hold the electrons in our DFT code. If that leaves no O or no metal, the most changed one is added, which is that within 4 Å whose 1s level the defect moves most, up or down. In, Ga and Zn count as bonded to O within 2.65, 2.35 and 2.5 Å, and to H within 2.45, 2.2 and 2.25, and H to O within 1.3.", "film's_making": "The film is modelled by 7 cubic, periodic and stoichiometric cells of 180 atoms, with no surface and no hydrogen of their own. A learned potential cooled each from a melt, at 30 K/ps from 1,900 to 700 K, at no pressure. Most compositions were cooled more slowly, but those like this one then tend to crystallise. 5 more of this film's cells were dropped for beginning to crystallise. r²SCAN relaxed the cells to zero pressure, though a cube keeps a shear stress of about 1 GPa, and aged them: it put a vacancy (neutral, and +2) or a proton at each O, or a hydride beside each metal atom, relaxed, undid that and relaxed again, and kept any form that was over 0.04 eV lower with no O–O or metal–metal bond. A wider search can still find lower ones. A sputtered or ALD film isn't made so, and its structure may differ.", "known_errors": "An initial-state shift can have the wrong sign beside a defect: in our first 450 or so defects, r²SCAN's hole added 0.4 to 1.0 eV at a hydroxyl, and took 0.3 to 1.0 eV from a metal with trapped electrons, 0.2 ± 0.1 from a hydride's metal and 0.1 ± 0.2 from an O beside a vacancy. Beside a charged defect that was alone, with no free carriers, the shifts would be roughly 0.2 eV higher for each positive charge and lower for each negative one, which can be 100% of them, and that isn't added. The few drawn atoms leave the zero of the shifts with a hole unsure by about 0.04 eV, or 8% of a shift of 0.5 eV. In five defects' cells, a cutoff of 600 eV or four k-points moved r²SCAN's shifts by at most 0.01 eV, or 2% of their mean size. Between gases, such shifts were within about 5% of those of PySCF with all electrons, though each metal had only two or three gases. No larger cell was tried, and no second code has repeated a film.", "lab_check": "Against hydroxyls' measured O 1s shifts in eight crystalline hydroxides and oxyhydroxides, r²SCAN's were 14% (0.16 eV) off on average, mostly too small, which passes our bar of 25%. LAK's and HSE06's were 12% off. In amorphous InGaZnO₄, ZnGa₂O₄ and ZnAl₂O₄, seven separations of O 1s from a metal's line, less the same in that metal's own oxide, were 92% (0.23 eV) off in r²SCAN, which misses that bar, though the sources themselves scatter by 0.1 to 0.3 eV. The shifts of metal–metal bonds in GaSe and InSe had the right sign and were 33% too small, but are too few for a test. No shift at a vacancy or a hydride was checked.", "series": "XPS shifts: added H atoms in amorphous In₂O₃", "cell": {"name": "cell 1, site 90", "atoms_with_no_defect": "In72 O108", "side_Å": 13.46, "film's_density_g/cm³": 6.77}, "charge": "−1", "hydrogen_is": "a hydroxyl", "atoms_within_4_Å_of_the_defect_or_described_below,_by_their_numbers_in_this_cell,_xyz_in_Å": "H 180: 0.00 0.00 0.00; O 167: 0.92 -0.14 -0.37; O 96: -1.49 0.43 -0.06; In 67: 0.04 -1.46 -1.88; In 60: -1.11 1.19 1.92; In 70: 1.12 2.01 -1.10; O 90: 0.97 0.79 2.37; O 86: -1.21 -1.08 2.23; In 18: 2.47 -0.39 1.24; O 161: -0.03 2.79 0.61; O 78: 0.21 -2.87 -0.33; In 21: -2.85 -1.16 0.41; O 84: -1.17 -0.07 -2.99; In 12: -2.32 1.47 -1.70; O 170: 2.70 1.81 0.33; O 152: 1.78 0.92 -2.80; In 38: -0.92 -3.07 1.40; O 145: -0.52 2.53 -2.47; O 158: 1.93 -2.21 -2.32; In 33: 1.70 2.85 1.90; In 46: 0.39 -1.09 3.68; In 4: -2.62 -3.68 -1.14", "about_this_form": ["This form is a minimum in r²SCAN, but not in HSE06. Relaxing it in HSE06 in our DFT code led to another structure, with a move of 0.6 Å. All values here, HSE06's included, are at r²SCAN's structure.", "Its H is bonded as at charge +1, and metals nearby trap the two further electrons. Except in Ga-rich films with no In, such forms nearly always lie over their site's form at +1 in HSE06, even with the Fermi level at the conduction edge.", "The film doesn't go back once this defect is undone, so its changes include a lasting rearrangement."], "atoms": [{"line": "O 1s of atom 167", "is": "a hydroxyl's O", "neighbours_(and_how_many_O_each_metal_has)": "In at 2.19 Å (5 O), In at 2.24 Å (7 O), In at 2.28 Å (6 O); H at 1.004 Å", "from_the_defect_Å": 1.0, "in_the_perfect_film": "In at 2.18 Å (7 O), In at 2.21 Å (5 O), In at 2.22 Å (6 O), In at 2.22 Å (6 O)", "moved_from_there_Å": 1.85, "initial-state_shift_in_r²SCAN_eV": 0.67, "of_which_the_change_from_the_perfect_film_eV": 0.66, "shift_with_the_hole_eV": {"r²SCAN": 1.25, "LAK": 1.37, "HSE06": 1.23}}, {"line": "In 3d of atom 21", "is": "a metal with a share of the trapped electrons", "neighbours": "O at 2.14, 2.14, 2.16 and 2.45 Å; nearest metal In at 2.88 Å", "from_the_defect_Å": 3.1, "in_the_perfect_film": "O at 2.05, 2.13, 2.14, 2.17, 2.23 and 2.47 Å; nearest metal In at 2.97 Å", "moved_from_there_Å": 0.61, "s_electrons_gained_in_r²SCAN": 0.12, "initial-state_shift_in_r²SCAN_eV": 0.64, "of_which_the_change_from_the_perfect_film_eV": 0.59, "shift_with_the_hole_eV": {"r²SCAN": 0.04, "LAK": 0.01, "HSE06": 0.02}}, {"line": "In 3d of atom 4", "is": "a metal with a share of the trapped electrons", "neighbours": "O at 2.07, 2.18, 2.21 and 2.30 Å; nearest metal In at 2.97 Å", "from_the_defect_Å": 4.66, "in_the_perfect_film": "O at 2.06, 2.07, 2.19, 2.20 and 2.29 Å; nearest metal In at 3.11 Å", "moved_from_there_Å": 0.25, "s_electrons_gained_in_r²SCAN": 0.07, "initial-state_shift_in_r²SCAN_eV": 0.46, "of_which_the_change_from_the_perfect_film_eV": 0.37, "shift_with_the_hole_eV": {"r²SCAN": -0.09, "LAK": -0.13, "HSE06": -0.11}}], "other_atoms_within_4_Å": {"columns": "the atom (and its neighbours), its distance from the defect in Å, its initial-state shift in r²SCAN, and the change in that from the perfect film, in eV", "rows": ["O 96 (In3, was In4) 1.56 0.03 0.07", "In 67 (5 O, was 7 O) 2.38 0.29 0.10", "In 60 (6 O) 2.51 0.36 0.15", "In 70 (6 O, was 5 O) 2.55 0.15 0.18", "O 90 (In4, was In3) 2.68 -0.11 0.04", "O 86 (In4) 2.76 -0.17 -0.03", "In 18 (7 O, was 6 O) 2.79 0.54 0.20", "O 161 (In4) 2.86 0.45 0.05", "O 78 (In3, was In4) 2.90 -0.61 -0.73", "O 84 (In4) 3.21 0.65 0.44", "In 12 (6 O) 3.23 0.00 0.18", "O 170 (In4, was In3) 3.27 -0.08 0.16", "O 152 (In4) 3.44 -0.13 -0.14", "In 38 (5 O, was 6 O) 3.49 0.03 0.16", "O 145 (In4) 3.58 0.51 0.30", "O 158 (In3) 3.74 -0.22 0.30", "In 33 (6 O) 3.82 -0.13 0.25", "In 46 (6 O, was 5 O) 3.86 0.15 -0.04"]}, "initial-state_shifts_in_r²SCAN_of_the_cell's_107_O_other_than_a_hydroxyl's": {"mean_change_from_the_perfect_film_of_the_10_within_4_Å_eV": 0.05, "greatest_eV": {"here": 0.72, "at_the_same_sites_in_the_perfect_film": 0.79}, "number_over_+0.8_eV": {"here": 0, "at_the_same_sites_in_the_perfect_film": 0}}, "rough_addition_to_the_shifts_beside_the_defect_if_it_were_alone,_with_no_background_or_free_carriers,_as_a_point_charge_in_the_film's_calculated_static_permittivity_eV": -0.16, "mean_seconds_for_one_hole_on_16_vCPUs,_with_the_last_two_starting_from_r²SCAN's_orbitals": {"the start in PBEsol": 243, "r²SCAN": 359, "LAK": 521, "HSE06": 2307}, "run_times": ["r²SCAN ground state, with core levels and field gradients, in VASP, 2 runs (180 to 181 atoms): 491 to 620 s each on 16 vCPUs (Intel Xeon).", "single points with a core hole in r²SCAN, then LAK, then HSE06, in VASP, 3 runs (181 atoms): 2,744 to 3,899 s each on 16 vCPUs (AMD EPYC, Intel Xeon).", "LAK ground state, with core levels and field gradients, in VASP (181 atoms): 958 s on 16 vCPUs (AMD EPYC).", "HSE06 ground state, with core levels and field gradients, in VASP (181 atoms): 2,257 s on 16 vCPUs (Intel Xeon)."]}